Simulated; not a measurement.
{"formula": "C4H8CoO7", "space_group": "P-1", "property": "magnetic ordering temperature, exchange couplings and magnons", "method": {"name": "r²SCAN+U+rVV10 (U = 2.3 eV on Co) fit to collinear orders' energies, with a classical Monte Carlo", "program": "The DFT code and UppASD 6.0.2", "known_error": "On oxides and fluorides with a U it was mostly too low, and came within a quarter of the measured ordering temperature for 7 of 9 in our first test but only 1 of 11 in a second, where it gave 0.1 to 2 times the measured one, and it was far too high for a ferromagnetic iodide."}, "notes": ["These values belong to the calculated collinear order, which may well not be the real one, and another order would have others.", "The couplings are from the energies of collinear orders, with the relaxed crystal held. 15 runs were made, in cells of up to 80 atoms. The k-meshes have 12 to 36 points.", "The model leaves out anisotropy, which can hold a collinear order against a small gain.", "The Curie–Weiss temperature is much rougher than an ordering temperature, and can have the wrong sign where couplings compete.", "A coupling's neighbours are the number of such pairs that an atom of its first site has, on average.", "With the same couplings, quantum spins S would have mean-field and Curie–Weiss temperatures (S + 1)/S times as large as these classical ones.", "With a U the couplings and magnons may still be too strong. Classical spins order too low, which can hide that in the temperature.", "An element's sites are numbered as they come in the structure.", "The remaining notes are on the crystal's structure and ground state.", "In our tests on oxides, the gap in r²SCAN with a U missed measured ones by 0.5 eV on average, and was about as often too wide as too narrow.", "r²SCAN+U+rVV10 can choose the wrong magnetic order, or give one to a crystal that really has none."], "caution": "Some of these results are doubtful; see the notes after them.", "structure": {"cell": {"a": 6.704, "b": 7.544, "c": 7.995, "alpha": 102.55, "beta": 111.5, "gamma": 91.69}, "sites": [["Co", "1a", 0, 0, 0], ["Co", "1e", 0.5, 0.5, 0], ["H", "2i", 0.0164, 0.4145, 0.2456], ["H", "2i", 0.2763, 0.8305, 0.828], ["H", "2i", 0.2579, 0.2238, 0.33], ["H", "2i", 0.2816, 0.7769, 0.5027], ["H", "2i", 0.3122, 0.0413, 0.8519], ["H", "2i", 0.2952, 0.2592, 0.1572], ["H", "2i", 0.3654, 0.7919, 0.1674], ["H", "2i", 0.41, 0.2599, 0.7103], ["C", "2i", 0.013, 0.3381, 0.8559], ["C", "2i", 0.0808, 0.5574, 0.2855], ["C", "2i", 0.2242, 0.6318, 0.4565], ["C", "2i", 0.2995, 0.5203, 0.595], ["O", "2i", 0.0989, 0.8004, 0.1461], ["O", "2i", 0.2011, 0.3952, 0.9767], ["O", "2i", 0.2116, 0.9434, 0.8491], ["O", "2i", 0.2593, 0.1621, 0.2082], ["O", "2i", 0.2897, 0.3496, 0.5402], ["O", "2i", 0.3686, 0.6056, 0.7652], ["O", "2i", 0.4926, 0.2359, 0.8339]], "relaxed_in": "r²SCAN+U+rVV10 (U = 2.3 eV on Co)", "starting_structure": "a measured one from the Crystallography Open Database"}, "values": {"curie_temperature_K": null, "mean_field_temperature_K": null, "curie_weiss_temperature_K": 2.0, "model_keeps_the_order": false, "magnon_bandwidth_meV": null, "mean_spins_with_what_they_induce_μB": {"Co1": 3.0, "Co2": 3.0}, "chief_couplings": [{"pair": "Co1–Co2", "distance_Å": 4.97, "neighbours": 2, "J_meV": 0.29}, {"pair": "Co1–Co2", "distance_Å": 5.12, "neighbours": 2, "J_meV": -0.04}]}, "ground_state": {"method": "r²SCAN+U+rVV10", "program": "dft", "energy_above_hull_meV_per_atom": 110, "magnetic_order": "ferromagnetic", "kind_of_order_is_decided_in_this_method": false}, "notes_on_the_results": {"notes": ["They are fitted to E = −Σ J e·e over pairs of unit vectors, so a positive J favours parallel spins. There are 7 couplings, out to 7.5 Å, which take in those of longer bonds. Of the couplings, 5 are too small to tell from none, and taken as none. The fit misses the energies by 0.01 meV per spin, where those energies span 0.67 meV per spin. One of the orders lies 0.08 meV per spin below the calculated order.", "All of one atom's couplings add up to: Co1 +0.52, Co2 +0.52 meV.", "Cooled in UppASD, the model ends in a spiral or canted state, 0.07 meV per spin below this order. That gain is 21.5% of the cooled state's energy. In that state the Co1–Co2 pairs at 5.12 Å that are parallel in this order have a mean cosine of −1.00.", "In a classical Monte Carlo (UppASD) the cooled state orders at 0.71 K, against 2.6 K in mean field. Since that state isn't the collinear order that was calculated, neither of its temperatures is given as a value. In one direction its order has next to no stiffness, since its layers or chains are hardly coupled or since couplings cancel, and a lone layer or chain of such spins never quite orders. So the Monte Carlo's figure is only an estimate: the temperature at which the order spreads across the finite sample that was simulated, or across one of its layers. Whether and where the real crystal orders would depend on its anisotropy and on quantum fluctuations, which are left out.", "The remaining notes are on the crystal's structure and ground state.", "The magnetic order is undecided, since the lowest states are too close to rank with confidence."]}, "run_times": {"this_property": ["r²SCAN+U+rVV10 single point, 15 runs (spin-polarised): from 12 s (40 atoms, 36 k-points) to 34 s (80 atoms, 18 k-points) on 16 vCPUs (AMD EPYC), summing to 6.3 min.", "UppASD, classical Heisenberg Monte Carlo temperature scan with the model's ground state (2 spins and 4 couplings per cell, supercells of some thousands of spins): 67 s on 16 vCPUs (AMD EPYC).", "Together these used 2.0 vCPU-hours."]}}